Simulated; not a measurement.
{"formula": "Be2Ge2AsP3", "space_group": "C2", "property": "point defect", "of": {"defect": "Be vacancy"}, "method": {"name": "DD-RSH-CAM supercell at one k-point, with the atoms held where r²SCAN left them after a search in PBEsol, and corrected for its size", "program": "VASP 6.6.1, with our DFT code for the band gap and the permittivities, and pydefect 0.10.1 for the correction", "known_error": "This sort of defect wasn't checked systematically, but donors' levels deeper than 0.1 eV were 0.4 eV from measured ones on average, and anion vacancies' 0.2 eV."}, "notes": ["Charges from +2 to −2 were calculated, in a supercell of 48 atoms whose images lie 9.8 Å apart. There, at one mean-value k-point, away from Γ, VASP relaxed 35 defect structures with PBEsol, and then, with r²SCAN, the best at each charge that the defect held. A relaxation stops, often at its first step in the second functional, once it is predicted to gain under 4 meV more in the first or 8 meV in the second, and that gain is counted. One that runs out of steps may have up to 50 meV left. The size correction (after Kumagai and Oba) uses a static permittivity of 11.0 to 11.3 by axis.", "At a charge of 0 or above, the vacancy's holes can bond the anions around it in many ways. So further starting structures brought those anions together, or moved one towards the empty site. The most promising new structures, if any, were also relaxed in r²SCAN, and count where it finds them clearly lower. A still lower one isn't ruled out."], "caution": "Some of these results are doubtful; see the notes after them.", "values": {"host_band_gap_eV": 1.52, "stable_charges": null, "transition_levels": [{"charges": "+2/+1", "above_valence_band_eV": 0.34, "below_conduction_band_eV": 1.19}, {"charges": "+1/-1", "above_valence_band_eV": null, "below_conduction_band_eV": null}, {"charges": "-1/-2", "above_valence_band_eV": null, "below_conduction_band_eV": null}]}, "structure": {"cell": {"a": 11.739, "b": 5.235, "c": 5.241, "beta": 116.47}, "sites": [["Be", "4c", 0.1283, 0, 0.87], ["Ge", "4c", 0.1265, 0.513, 0.3815], ["As", "2a", 0, 0.2265, 0], ["P", "2b", 0, 0.7838, 0.5], ["P", "4c", 0.2499, 0.2571, 0.7739]], "relaxed_in": "r²SCAN", "starting_structure": "a calculated one from the Open Quantum Materials Database"}, "ground_state": {"method": "r²SCAN", "program": "our DFT code", "energy_above_hull_meV_per_atom": 4, "magnetic_order": "none"}, "notes_on_the_results": {"notes": ["VASP then ran DD-RSH-CAM on five of the defect's structures and on the perfect cell, with the atoms held. Those are the states that were stable in r²SCAN or might become so, and the hybrid hasn't tested any other charge. The valence-band top is the perfect cell's highest level, moved by r²SCAN's step from its k-point to the true top, and the gap of 1.5 eV is DD-RSH-CAM's by our DFT code. DD-RSH-CAM's share of exact exchange falls from 100% at short range to 10% at long range, which is the inverse of the crystal's electronic permittivity, and is half way between at 0.4 Å.", "At a charge of 0 it was run only without spin, between two states that have spin. So a lower state there may have been missed, and the level that skips it isn't settled.", "A carrier is widely spread in the hybrid. In so small a cell its exchange with itself and the size correction then make its level too deep, so that isn't settled. In our tests such acceptors came out 0.15 to 0.35 eV deeper than measured.", "As the Fermi level rises through the gap, the defect's charge seems to go from +2 to +1, then −1, then −2. (+2/+1) lies 0.34 eV above the valence-band top and 1.19 eV below the conduction-band bottom. (+1/−1) isn't settled, and came out 0.45 eV above the valence-band top and 1.08 eV below the conduction-band bottom. It takes more than one electron at once, but there the charge 0 lies 0.07 eV higher, so near that a negative U isn't shown. (−1/−2) isn't settled, and came out 0.88 eV above the valence-band top and 0.65 eV below the conduction-band bottom.", "Counting from the valence-band top, the study from r²SCAN's energies, in HSE06's gap of 1.5 eV, has (+2/+1) at 0.23 eV; (+1/0) at 0.44 eV; (0/−1) at 0.63 eV; (−1/−2) at 0.66 eV. That puts (+2/+1) 1.25 eV, (+1/0) 1.04 eV, (0/−1) 0.85 eV and (−1/−2) 0.82 eV below HSE06's conduction-band bottom.", "At a charge of −2, its 3 nearest P (at first 2.18 Å away) move about 0.05 Å inwards, and its nearest As (at first 2.25 Å away) moves about 0.2 Å inwards. At a charge of −1, with one unpaired electron and 44% of the atoms' spin on one As and one P, its 3 nearest P (at first 2.18 Å away) move about 0.05 Å inwards, and its nearest As (at first 2.25 Å away) moves about 0.2 Å inwards. At a charge of +1, with one unpaired electron and 49% of the atoms' spin on two Ge, one As atom nearby moves 1.9 Å, into the empty site, and then has 3 P at 2.39 Å. At a charge of +2, one P atom nearby moves 2.1 Å, into the empty site, and then has 2 P at 2.24 Å and 1 As at 2.36 Å.", "At a charge of −1 a carrier has a wide orbital, which in so small a cell gains up to 0.20 eV too much by exchange with itself, so it may be bound that much less.", "At a charge of +1 it has in effect become As on Be's site beside a vacancy of As. At a charge of +2 it has in effect become P on Be's site beside a vacancy of P. No barrier to that change was calculated, so a plain vacancy may persist, with other levels. Only the nearest neighbours are listed, so longer bonds may be left out.", "The remaining notes are on the crystal's structure and ground state.", "At its size, the gap in r²SCAN is typically 20 to 40% too narrow, by our tests, and can be under half the real one."]}, "run_times": {"this_property": ["Our DFT code, r²SCAN DFPT permittivity and Born charges with their ground state (8 atoms, 147 k-points, 9×9×9 k-mesh for the density and further k-points of its own for the field's response): 2.5 min on 4 vCPUs (AMD EPYC 9R45).", "Our DFT code, RPA@r²SCAN dielectric matrix at one q-point with its ground state (8 atoms, 6 k-points, 1,294 empty bands, 150 eV screening cutoff): 21 s on 16 vCPUs (AMD EPYC).", "Our DFT code, DD-RSH-CAM single point (8 atoms, 5×5×5 k-mesh): 56 s on 16 vCPUs (AMD EPYC).", "Our DFT code, DD-RSH-CAM's screened stand-in single point with band energies (8 atoms, 5×5×5 k-mesh, bands at 3 k-points): 93 s on 16 vCPUs (AMD EPYC).", "Our DFT code, r²SCAN single point, 2 runs (8 atoms): 6 s (72 k-points) and 11 s (245 k-points) on 4 vCPUs (AMD EPYC).", "Our DFT code, HSE06 single point with band energies (8 atoms, 5×5×5 k-mesh, bands at 3 k-points): 60 s on 16 vCPUs (AMD EPYC).", "Our DFT code, r²SCAN single point with band energies (8 atoms, 128 k-points, bands at 4 k-points): 6 s on 4 vCPUs (AMD EPYC 9R45).", "Our DFT code, r²SCAN DFPT Γ-point phonons, permittivity and Born charges with their ground state (8 atoms, 147 k-points, 9×9×9 k-mesh for the density and further k-points of its own for the field's response): 51 s on 16 vCPUs (AMD EPYC).", "pydefect, finite-size charge corrections, 29 runs: 2 to 3 s each on 4 vCPUs, summing to 70 s.", "Its runs, timed or not, include those on the perfect crystal, and the semilocal search for the defect's structures."]}}